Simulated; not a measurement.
{"formula": "Fe2Sn(PO4)3", "space_group": "R-3c", "property": "band gap", "method": {"name": "HSE06, without phonons or spin–orbit coupling, but for the values that name the coupling", "program": "dft", "known_error": "In our tests on 44 magnetic insulators of 3d metals, HSE06 missed the measured gap, mostly an edge of absorption, by 0.7 eV on average, and was usually too wide."}, "notes": ["HSE06 can hold up moments and open a false gap in a compound that is really a metal, as many with one d electron or a mixed valence are.", "That is with the moments along c, and is only an estimate, since a magnet's band edges may be other states in the two methods.", "Coordinates of k are in the reciprocal axes of the conventional cell.", "The remaining notes are on the crystal's structure and ground state.", "r²SCAN+U can choose the wrong magnetic order, or give one to a crystal that really has none."], "values": {"band_gap_eV": 1.18, "gap_type": "indirect", "valence_top_at": "zone-boundary point k = (0, 0, 1.5)", "conduction_bottom_at": "Γ", "least_direct_gap_eV": 1.39, "least_direct_gap_at": "Γ", "band_gap_with_spin_orbit_eV": 1.18, "sizes_of_the_largest_moments_within_atomic_spheres_μB": {"Fe": 4.03, "Sn": 0.22}}, "structure": {"cell": {"a": 8.605, "c": 21.36}, "sites": [["Fe", "12c", 0, 0, 0.1486], ["Sn", "6b", 0, 0, 0], ["P", "18e", 0.2931, 0, 0.25], ["O", "36f", 0.0001, 0.1976, 0.1905], ["O", "36f", 0.017, 0.1822, 0.9204]], "relaxed_in": "r²SCAN+U (U = 2.5 eV on Fe)", "starting_structure": "a calculated one from the Alexandria database"}, "ground_state": {"method": "r²SCAN+U", "program": "dft", "energy_above_hull_meV_per_atom": 101, "band_gap_eV": 0.46, "band_gap_with_spin_orbit_eV": 0.46, "magnetic_order": "antiferromagnetic"}, "notes_on_the_results": {"notes": ["Spin–orbit coupling doesn't change the gap in r²SCAN+U on this structure, and so is taken not to change HSE06's."]}, "run_times": {"this_property": ["HSE06 single point with band energies (36 atoms, 16 k-points, bands at 3 k-points, spin-polarised): 72 s on 16 vCPUs (AMD EPYC)."]}}